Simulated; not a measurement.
{"formula": "LiLaSnTe3", "space_group": "P2_1/m", "property": "orbital make-up of the electronic states", "method": {"name": "r²SCAN+rVV10, with Löwdin's projections of the states", "program": "our DFT code", "known_error": "In our tests on 61 crystals, our DFT code and VASP agreed within 0.05 eV on a centre and 1 point on a share nine times in ten, but another choice of orbitals often changes a share by 10 to 60% of itself, and typically moves a centre by 0.1 eV, or by 0.3 for an early metal's d and 0.7 for a metal's p."}, "notes": ["Our DFT code projects the states on free atoms' orbitals, made orthogonal by Löwdin's method, and our own script averages over energy, so counts and shares are approximate.", "A shell's centre is the mean energy of the middle 80% of its filled states, over all its element's atoms, and its marks are the means around their 10% and 90% points. Its count includes its share of the bonds, so a formally empty shell has one too.", "Energies are from the valence-band top, and states are counted down to −12 eV, or −17 for La 5d, Sn 5s, Sn 5p, Te 5s and Te 5p. A shell may have gaps between its marks, so its centre is a mean and needn't be a level. Weight in a distant band can pull a mark far out, and the centre too.", "The shares of the highest filled and the lowest empty state are means over any states that are degenerate with them. Those within 0.3 eV can differ, since a flatter band nearby can outweigh that state.", "The rest of the states lies in shells that aren't named, such as most elements' outer s, or in no orbital, as between the atoms. Most metals' empty p shells aren't projected on, so their neighbours' counts and shares take in part of that weight.", "The d shell of La is wide enough to take in part of the neighbours' states, so its weight in the filled states can be too high.", "The f shell of La is empty in the free atom, so its count is mixed in from other states, and its weight in the filled states depends much on the projection.", "r²SCAN puts the empty f levels of La too low, so their share of the lowest empty states can be too high.", "These states are calculated without spin–orbit coupling, which would split Sn 5p and Te 5p.", "The remaining notes are on the crystal's structure and ground state.", "Without spin–orbit coupling, a narrow gap in r²SCAN+rVV10 of a compound of Sb, Te, Hg or Tl can be too wide as well as too narrow."], "structure": {"cell": {"a": 9.211, "b": 4.363, "c": 9.727, "beta": 103.46}, "sites": [["Li", "2e", 0.0915, 0.25, 0.0915], ["La", "2e", 0.1809, 0.25, 0.733], ["Sn", "2e", 0.6649, 0.25, 0.6541], ["Te", "2e", 0.0939, 0.25, 0.3779], ["Te", "2e", 0.5783, 0.25, 0.3323], ["Te", "2e", 0.7804, 0.25, 0.0085]], "relaxed_in": "r²SCAN+rVV10", "starting_structure": "a calculated one from the Alexandria database"}, "values": {"filled_shells": {"La 5d": {"electrons_per_atom": 1.9, "centre_eV": null, "lower_mark_eV": null, "upper_mark_eV": -1.0}, "La 4f": {"electrons_per_atom": 0.2, "centre_eV": -1.68, "lower_mark_eV": -4.3, "upper_mark_eV": -0.6}, "Sn 5s": {"electrons_per_atom": 1.9, "centre_eV": -5.92, "lower_mark_eV": -9.0, "upper_mark_eV": -0.7}, "Sn 5p": {"electrons_per_atom": 1.9, "centre_eV": null, "lower_mark_eV": null, "upper_mark_eV": -1.9}, "Te 5s": {"electrons_per_atom": 1.7, "centre_eV": -10.93, "lower_mark_eV": -11.6, "upper_mark_eV": -9.2}, "Te 5p": {"electrons_per_atom": 4.6, "centre_eV": -2.38, "lower_mark_eV": -4.3, "upper_mark_eV": -1.0}}, "shares_within_0.3_eV_of_the_valence_band_top_percent": {"Te 5p": 58, "Sn 5s": 22, "La 5d": 9, "La 4f": 4, "Sn 5p": 3, "Te 5s": 1, "the rest": 3}, "shares_within_0.3_eV_of_the_conduction_band_bottom_percent": {"La 5d": 59, "Te 5p": 12, "La 4f": 9, "Sn 5p": 8, "Te 5s": 1, "the rest": 10}, "shares_of_the_highest_filled_state_percent": {"Te 5p": 60, "Sn 5s": 23, "La 5d": 6, "La 4f": 5, "Sn 5p": 1, "Te 5s": 1, "the rest": 3}, "shares_of_the_lowest_empty_state_percent": {"La 5d": 60, "Te 5p": 15, "Sn 5p": 6, "La 4f": 5, "Te 5s": 2, "the rest": 13}}, "ground_state": {"method": "r²SCAN+rVV10", "program": "our DFT code", "energy_above_hull_meV_per_atom": 64, "magnetic_order": "none"}, "notes_on_the_results": {"notes": ["Part of La 5d lies far down, among the s bands, which pull its lower mark down to −9.1 eV, and can pull its centre too, which comes out at −2.93 eV, so neither is given as a value.", "Part of Sn 5p lies far down, among the s bands, which pull its lower mark down to −10.4 eV, and can pull its centre too, which comes out at −3.92 eV, so neither is given as a value."]}, "run_times": {"this_property": ["Our DFT code, r²SCAN+rVV10 single point with density of states (12 atoms, 54 k-points, 546-point k-mesh for the density of states): 61 s on 16 vCPUs (Intel Xeon)."]}}